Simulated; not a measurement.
{"formula": "HoPdGa", "space_group": "Pnma", "property": "surface energy and work function", "of": {"face": "(1 0 0)", "termination": "Ho, with Ga at 1.12 Å beneath it as cut"}, "method": {"name": "r²SCAN on a slab", "program": "our DFT code", "known_error": "In our r²SCAN tests, work functions were 0.2 eV too low on average and up to 0.7 (37 faces of 16 crystals), and five elements' mean surface energies within 21% of measurement; compounds' are untested."}, "notes": ["The surface stress is rough: in our test on one face of a metal, it went from 0.8 to 1.9 N/m with the mesh and the thickness.", "The cut breaks 17.9 Ho–Ga (3.09 to 3.13 Å), 17.9 Ho–Pd (3.13 to 3.38 Å), 6.0 Ho–Ho (3.52 Å) and 6.0 Pd–Ga (2.73 Å) bonds per nm², for the two new faces together.", "The slab is bare and stoichiometric. A learned potential (PET-OMat) chose its cut and starting positions, from which r²SCAN relaxed it. A reconstruction may have been missed, and no other thickness was tried.", "The remaining notes are on the crystal's structure and ground state.", "Ho is calculated as trivalent, with its 4f electrons held in the core, so their moment and levels are left out. Its PAW file is pslibrary's, regenerated with an added f projector that was set by agreement with VASP."], "caution": "The crystal's structure or ground state is in some doubt; see the notes after the results.", "values": {"surface_energy_J_per_m2": 1.43, "work_function_eV": 2.85, "tensile_surface_stress_averaged_over_directions_N_per_m": 0.4, "outer_atoms_move_out_from_slab_middle_A": {"Ho": -0.3}}, "structure": {"cell": {"a": 6.884, "b": 4.431, "c": 7.552}, "sites": [["Ho", "4c", 0.0162, 0.25, 0.2004], ["Pd", "4c", 0.2829, 0.25, 0.9056], ["Ga", "4c", 0.179, 0.25, 0.5773]], "relaxed_in": "r²SCAN", "starting_structure": "a calculated one from the Materials Project", "slab": {"atoms": 24, "thickness_A": 13.8, "surface_cell": {"a": 4.43, "b": 7.55, "gamma": 90.0}}}, "ground_state": {"method": "r²SCAN", "program": "our DFT code", "energy_above_hull_meV_per_atom": 0, "magnetic_order_without_4f_moments": "none"}, "notes_on_the_results": {"notes": ["Another cut of this face gives 1.41 J/m², as the mean of its two sides.", "Another cut of this face gives 1.43 J/m², as the mean of its two sides.", "The remaining notes are on the crystal's structure and ground state.", "Learned potentials relaxed some other structures of this formula and put them higher, and DFT didn't calculate them, so one may still be lower."]}, "run_times": {"this_property": ["The learned potential PET-OMat, first guess at the structure, which DFT may not use (12 atoms): 9 s on 4 vCPUs (AMD EPYC).", "The learned potential PET-OMat, screening and relaxations of candidate slabs, 3 runs (at most 112 atoms): from 59 s (1 face) to 5.8 min (13 faces) on 16 vCPUs (AMD EPYC), summing to 7.8 min.", "Our DFT code, r²SCAN relaxation in a fixed cell, 6 runs (cell with vacuum): from 46 s (24 atoms, 45 k-points, 5 steps) to 6.9 min (48 atoms, 27 k-points, 6 steps) on 16 vCPUs (Intel Xeon), summing to 13 min.", "Our DFT code, r²SCAN single point, 10 runs: from 22 s (12 atoms, 936 k-points) to 6.2 min (48 atoms, 52 k-points, cell with vacuum) on 16 vCPUs, summing to 15 min.", "Together these used 9.5 vCPU-hours.", "These runs were for 6 cuts of its faces together."]}}